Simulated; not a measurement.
{"title": "Infrared bands before and after a step. First ligand exchange, on AlN(10-10), with one OH on each top Al and one H on each top N: MoO₂Cl₂ binds at O–H and loses Cl as HCl", "sort": "first ligand exchange", "process": "Steps of this sort occur in a precursor's half-cycle of atomic layer deposition. These molecules and this surface are one of many combinations that were calculated for comparison, and need not be a working process.", "equation": "O–H* + MoO₂Cl₂ → O–MoO₂Cl* + HCl", "notation": "A star marks what is bound to the surface.", "surface": "AlN(10-10), with one OH on each top Al and one H on each top N", "molecules": ["MoO₂Cl₂, dichlorodioxomolybdenum", "HCl, hydrogen chloride"], "series": [{"series": "on several surfaces: MoO₂Cl₂ binds at X–H and loses Cl as HCl", "what_changes": "the surface", "here": "AlN(10-10), with one OH on each top Al and one H on each top N"}], "method": {"structures": "The slab was cut from the bulk crystal, with 4 bilayers and the same ending on its back. That and the lowest 2 bilayers are held. The best arrangements from annealing with the learned potential PET-MAD-S were at most 0.01 eV lower in DFT. The cell has r²SCAN+rVV10's own lattice constants. A learned potential (or in a few steps a rule) proposed the step's product, and r²SCAN+rVV10 in our DFT code relaxed it and the surface before the step. Lower forms may exist. The periodic cell is 10.56 by 9.95 Å at 118°, with about 10 Å of vacuum along z. For this record each method relaxed all but the 66 held atoms again, in that same cell, by our quasi-Newton optimiser on VASP's forces, to 0.015 eV/Å unless a doubt says otherwise.", "dft": "Plane-wave PAW DFT in VASP 6.6.1, with a cutoff of 520 eV, the Γ point alone, Gaussian smearing of 0.01 eV, a dipole correction, and no spin unless a note says so. A value is r²SCAN+rVV10's unless it names another method.", "vibrations": "Each method's force constants are from central differences of its forces, at ±0.03 Å, or ±0.015 Å for an H on C, N, O, F or another H. Only the atoms whose positions are listed move: the added and the reacting groups, some other groups whose bond to H the step stretches, shortens or turns, and some of the atoms that hold them. The others are held in place, and atoms that a translation of the slab relates share their constants.", "bands": "A band gathers nearby modes with one assignment, and gives their summed intensity and their mean wavenumber, weighted by the intensities of r²SCAN+rVV10's modes. Another method's modes, and those with every moving H replaced by D, are matched by overlap, and left out where that is poor. Modes under 300 cm⁻¹ aren't given, nor the slab's own, nor most that are dark because like groups move out of phase. A band's coupling is the kinetic energy that the held neighbours would have as free masses, as a share of its own. It's stated from 4%, where the band is less sure, and the band is left out from 8%, or from 30% for a ligand's own motion. Some that are given still lie among the slab's own phonons, and would mix with them.", "assignments": "Our code makes the assignments, by each bond's share of the potential energy and the bends' kinetic energies. Shares are rough for bends, and for bonds in a ring or a bridge, so a name with a share under half is unsure too. “On” lists a group's bonded neighbours, and a dash says nothing of a bond's order. Symmetric and antisymmetric compare a bridge's bonds to like atoms, and otherwise the like bonds of the atom that is named first. A skeletal bend changes the directions of the named atom's bonds to heavy atoms. Its share is scaled down above 1100 cm⁻¹, where such motion is mostly recoil. A group is called hydrogen-bonded if its H points towards a C, N, O or F within 2.2 Å, and weakly so within 2.6 Å. Those limits are 2.3 and 2.9 Å for a heavier chalcogen or halogen, and 1.8 and 2.05 Å for a hydride. A force constant is the Cartesian one between the bond's two atoms, along the bond, and not a valence one.", "intensities": "An intensity is the usual double-harmonic one, per mole of cells, for only the named directions of the field. The normal one is from the slope of the whole cell's dipole, so it includes the slab's screening, and is that for a field in the vacuum. That slope is found from the forces in fields of ±0.1 V/Å. The in-plane one sums both directions, from PBEsol's Born charges by perturbation theory, with no dipole correction. These are rough on so few k-points, and what their sum misses zero by is taken off the slab's own heavy atoms. ", "anharmonicity": "“With anharmonicity” is an estimate for stretches of H, which takes each bond as a Morse oscillator whose exponent is from DFT's forces at ±0.06 Å, with one exponent for all of a carbon's H. It's rough for hydrogen-bonded groups."}, "known_errors": ["Against 31 measured bands of groups on semiconductors, r²SCAN+rVV10's wavenumbers (with anharmonicity for stretches of H, and otherwise harmonic) are a median 0.6% off, or 12 cm⁻¹, with 12 too high. 30 are within 6%, and the worst is 7% off. Of 23 differences of 20 cm⁻¹ or more between like bands, 23 have the right sign, and their median error is 30%. That passed our marks, which were a median of 2.5%, nine in ten within 6%, four signs in five, and differences to 50%.", "Intensities weren't checked on surfaces. In 21 measured bands of 8 small gases, r²SCAN+rVV10's are a median 18% off, and lie between 0.7 and 1.6 times the measured ones, which are themselves unsure by 10 to 20%.", "The former's intensities of over 10 km/mol changed by a median of under 1% (at most 87%).", "The former's intensities of over 10 km/mol changed by a median 3% (at most 25%).", "Wavenumbers are unscaled, and are for this one structure at rest, with its periodic images moving in phase. Overtones, Fermi resonances, line widths, temperature, other conformers and sites, and coupling to groups that are held are all left out."], "before_the_step": {"moving_atoms": "Al₄N₂H₆O₄", "modes_given": "20 of 48", "bands": [{"assignment": "O–H stretch of weakly hydrogen-bonded OH on Al", "at": "O97 O99 O101 O107", "modes": 4, "harmonic_per_cm": {"r²SCAN+rVV10": 3752, "rev-vdW-DF2": 3619, "PBEsol": 3617}, "range_per_cm": [3751, 3760], "with_anharmonicity_per_cm": 3560, "harmonic_with_D_per_cm": 2732, "bond_Å": {"r²SCAN+rVV10": 0.965, "rev-vdW-DF2": 0.976, "PBEsol": 0.977}, "force_constant_eV_per_Å2": 48.5, "hydrogen_bond": "2.35 Å from H to O"}, {"assignment": "N–H stretch of weakly hydrogen-bonded NH on three Al", "at": "N92 N94", "modes": 2, "harmonic_per_cm": {"r²SCAN+rVV10": 3336, "rev-vdW-DF2": 3220, "PBEsol": 3207}, "with_anharmonicity_per_cm": 3170, "harmonic_with_D_per_cm": 2436, "bond_Å": {"r²SCAN+rVV10": 1.028, "rev-vdW-DF2": 1.038, "PBEsol": 1.041}, "force_constant_eV_per_Å2": 36.9, "hydrogen_bond": "2.23 Å from H to O"}, {"assignment": "bend of NH on three Al", "at": "N92 N94", "modes": 1, "harmonic_per_cm": {"r²SCAN+rVV10": 1007, "rev-vdW-DF2": 995, "PBEsol": 999}, "harmonic_with_D_per_cm": 786, "normal_intensity_km_per_mol": {"r²SCAN+rVV10": 0.0, "rev-vdW-DF2": 0.0, "PBEsol": 0.0}, "in_plane_intensity_km_per_mol": {"PBEsol": 0.2}}, {"assignment": "bend of NH on three Al", "at": "N92 N94", "modes": 3, "harmonic_per_cm": {"r²SCAN+rVV10": 953, "rev-vdW-DF2": 941, "PBEsol": 932}, "range_per_cm": [931, 963]}, {"assignment": "bend of OH on Al", "at": "O97 O99 O101 O107", "share_percent": 62, "mixed_with": "Al–O stretch of OH on Al (22%)", "modes": 4, "harmonic_per_cm": {"r²SCAN+rVV10": 831, "rev-vdW-DF2": 825, "PBEsol": 827}, "range_per_cm": [798, 837], "harmonic_with_D_per_cm": 614}, {"assignment": "Al–O stretch of OH on Al", "at": "O97 O99 O101 O107", "share_percent": 71, "mixed_with": "bend of OH on Al (14%); motion of the slab's own bonds (13%)", "modes": 4, "harmonic_per_cm": {"r²SCAN+rVV10": 791, "rev-vdW-DF2": 762, "PBEsol": 764}, "range_per_cm": [758, 792], "harmonic_with_D_per_cm": 797, "bond_Å": {"r²SCAN+rVV10": 1.735, "rev-vdW-DF2": 1.752, "PBEsol": 1.749}, "force_constant_eV_per_Å2": 19.3}, {"assignment": "antisymmetric Al–N stretch of NH on three Al", "at": "N92 N94", "coupling_percent": 6, "modes": 2, "harmonic_per_cm": {"r²SCAN+rVV10": 663, "rev-vdW-DF2": 651, "PBEsol": 644}, "range_per_cm": [647, 664], "normal_intensity_km_per_mol": {"r²SCAN+rVV10": 1.2, "rev-vdW-DF2": 1.7, "PBEsol": 1.5}, "bond_Å": {"r²SCAN+rVV10": 1.887, "rev-vdW-DF2": 1.892, "PBEsol": 1.891}, "force_constant_eV_per_Å2": 9.6}], "strongest_left_out_for_their_coupling": ["antisymmetric Al–N stretch of NH on three Al", "symmetric Al–N stretch of NH on three Al", "torsion of OH on Al", "skeletal bend at NH on three Al"], "agreement": "rev-vdW-DF2's wavenumbers lie a mean 2.2% below r²SCAN+rVV10's, and it agrees on the order of 7 of 7 pairs of bands 20 to 200 cm⁻¹ apart. PBEsol's wavenumbers lie a mean 2.5% below r²SCAN+rVV10's, and it agrees on the order of 7 of 7 pairs of bands 20 to 200 cm⁻¹ apart.", "positions_Å": "Al85 -2.14 7.29 15.91; Al86 0.21 2.90 15.91; Al87 0.60 8.75 15.91; Al90 -4.87 5.83 15.91; N92 -0.68 4.57 15.82; N94 2.05 6.04 15.83; O97 -1.94 6.73 17.54; H98 -1.23 7.13 18.06; O99 0.40 2.34 17.54; H100 1.11 2.74 18.06; O101 0.79 8.19 17.54; H102 1.50 8.58 18.06; O107 -4.68 5.26 17.54; H108 -3.97 5.66 18.06; H110 -0.88 4.92 16.77; H112 1.85 6.38 16.77"}, "after_the_step": {"moving_atoms": "Al₄MoN₂H₅O₆Cl", "modes_given": "18 of 57", "bands": [{"assignment": "O–H stretch of OH on Al", "at": "O107", "modes": 1, "harmonic_per_cm": {"r²SCAN+rVV10": 3829, "rev-vdW-DF2": 3699, "PBEsol": 3725}, "with_anharmonicity_per_cm": 3642, "harmonic_with_D_per_cm": 2789, "bond_Å": {"r²SCAN+rVV10": 0.96, "rev-vdW-DF2": 0.971, "PBEsol": 0.971}, "force_constant_eV_per_Å2": 50.6}, {"assignment": "O–H stretch of weakly hydrogen-bonded OH on Al", "at": "O99", "modes": 1, "harmonic_per_cm": {"r²SCAN+rVV10": 3778, "rev-vdW-DF2": 3646, "PBEsol": 3663}, "with_anharmonicity_per_cm": 3590, "harmonic_with_D_per_cm": 2750, "bond_Å": {"r²SCAN+rVV10": 0.964, "rev-vdW-DF2": 0.975, "PBEsol": 0.975}, "force_constant_eV_per_Å2": 48.8, "hydrogen_bond": "2.53 Å from H to O"}, {"assignment": "O–H stretch of weakly hydrogen-bonded OH on Al and Mo", "at": "O101", "modes": 1, "harmonic_per_cm": {"r²SCAN+rVV10": 3695, "rev-vdW-DF2": 3555, "PBEsol": 3559}, "with_anharmonicity_per_cm": 3500, "harmonic_with_D_per_cm": 2689, "bond_Å": {"r²SCAN+rVV10": 0.968, "rev-vdW-DF2": 0.98, "PBEsol": 0.981}, "force_constant_eV_per_Å2": 46.7, "hydrogen_bond": "2.31 Å from H to O"}, {"assignment": "N–H stretch of weakly hydrogen-bonded NH on three Al", "at": "N92", "modes": 1, "harmonic_per_cm": {"r²SCAN+rVV10": 3384, "rev-vdW-DF2": 3282, "PBEsol": 3266}, "with_anharmonicity_per_cm": 3223, "harmonic_with_D_per_cm": 2469, "bond_Å": {"r²SCAN+rVV10": 1.025, "rev-vdW-DF2": 1.034, "PBEsol": 1.038}, "force_constant_eV_per_Å2": 37.7, "hydrogen_bond": "2.22 Å from H to O"}, {"assignment": "N–H stretch of weakly hydrogen-bonded NH on three Al", "at": "N94", "modes": 1, "harmonic_per_cm": {"r²SCAN+rVV10": 3339, "rev-vdW-DF2": 3232, "PBEsol": 3227}, "with_anharmonicity_per_cm": 3175, "harmonic_with_D_per_cm": 2437, "bond_Å": {"r²SCAN+rVV10": 1.028, "rev-vdW-DF2": 1.038, "PBEsol": 1.04}, "force_constant_eV_per_Å2": 36.8, "hydrogen_bond": "2.29 Å from H to O"}, {"assignment": "symmetric Mo–O stretch of O on Mo", "at": "O135", "modes": 1, "harmonic_per_cm": {"r²SCAN+rVV10": 1009, "rev-vdW-DF2": 975, "PBEsol": 990}, "harmonic_with_D_per_cm": 1008, "normal_intensity_km_per_mol": {"r²SCAN+rVV10": 0.1, "rev-vdW-DF2": 0.0, "PBEsol": 0.8}, "bond_Å": {"r²SCAN+rVV10": 1.69, "rev-vdW-DF2": 1.702, "PBEsol": 1.695}, "force_constant_eV_per_Å2": 47.8}, {"assignment": "bend of NH on three Al", "at": "N94", "share_percent": 75, "mixed_with": "Mo–O stretch of O on Mo (20%)", "modes": 1, "harmonic_per_cm": {"r²SCAN+rVV10": 992, "rev-vdW-DF2": 970, "PBEsol": 970}, "normal_intensity_km_per_mol": {"r²SCAN+rVV10": 1.1, "rev-vdW-DF2": 0.1, "PBEsol": 6.8}}, {"assignment": "antisymmetric Mo–O stretch of O on Mo", "at": "O134 O135", "share_percent": 56, "mixed_with": "bend of NH on three Al (31%)", "modes": 1, "harmonic_per_cm": {"r²SCAN+rVV10": 968, "rev-vdW-DF2": 943, "PBEsol": 948}, "harmonic_with_D_per_cm": 963, "bond_Å": {"r²SCAN+rVV10": 1.7, "rev-vdW-DF2": 1.711, "PBEsol": 1.704}, "force_constant_eV_per_Å2": 45.8}, {"assignment": "bend of NH on three Al", "at": "N92 N94", "share_percent": 60, "mixed_with": "bend of OH on Al and Mo (16%)", "modes": 2, "harmonic_per_cm": {"r²SCAN+rVV10": 955, "rev-vdW-DF2": 931, "PBEsol": 926}, "range_per_cm": [945, 955]}, {"assignment": "bend of OH on Al and Mo", "at": "O101", "share_percent": 56, "mixed_with": "bend of NH on three Al (22%)", "modes": 1, "harmonic_per_cm": {"r²SCAN+rVV10": 922, "rev-vdW-DF2": 903, "PBEsol": 893}}, {"assignment": "bend of NH on three Al", "at": "N92 N94", "share_percent": 54, "modes": 2, "harmonic_per_cm": {"r²SCAN+rVV10": 894, "rev-vdW-DF2": 872, "PBEsol": 858}, "range_per_cm": [867, 900], "by_field_per_cm": {"normal": 886, "in_plane": 894}}, {"assignment": "bend of OH on Al", "at": "O99", "share_percent": 43, "mixed_with": "Al–O stretch of OH on Al (34%)", "modes": 1, "harmonic_per_cm": {"r²SCAN+rVV10": 812, "rev-vdW-DF2": 800, "PBEsol": 793}, "normal_intensity_km_per_mol": {"r²SCAN+rVV10": 0.1, "rev-vdW-DF2": 2.4, "PBEsol": 2.3}}, {"assignment": "Al–O stretch of OH on Al", "at": "O99 O107", "share_percent": 69, "modes": 2, "harmonic_per_cm": {"r²SCAN+rVV10": 779, "rev-vdW-DF2": 752, "PBEsol": 752}, "range_per_cm": [774, 794], "by_field_per_cm": {"normal": 783, "in_plane": 778}, "harmonic_with_D_per_cm": 791, "bond_Å": {"r²SCAN+rVV10": 1.73, "rev-vdW-DF2": 1.746, "PBEsol": 1.745}, "force_constant_eV_per_Å2": 19.8}, {"assignment": "Al–O stretch of OH on Al and Mo", "at": "O101", "modes": 1, "harmonic_per_cm": {"r²SCAN+rVV10": 755, "rev-vdW-DF2": 727, "PBEsol": 727}, "harmonic_with_D_per_cm": 761, "bond_Å": {"r²SCAN+rVV10": 1.751, "rev-vdW-DF2": 1.765, "PBEsol": 1.763}, "force_constant_eV_per_Å2": 17.0}, {"assignment": "bend of OH on Al", "at": "O107", "modes": 1, "harmonic_per_cm": {"r²SCAN+rVV10": 677, "rev-vdW-DF2": 675, "PBEsol": 683}}], "strongest_left_out_for_their_coupling": ["antisymmetric Al–N stretch of NH on three Al", "torsion of OH on Al", "Mo–Cl stretch of Cl on Mo", "bend of OH on Al and Mo", "skeletal bend at Mo on Cl and four O", "skeletal bend at NH on three Al"], "agreement": "rev-vdW-DF2's wavenumbers lie a mean 2.7% below r²SCAN+rVV10's, and it agrees on the order of 36 of 36 pairs of bands 20 to 200 cm⁻¹ apart. PBEsol's wavenumbers lie a mean 2.8% below r²SCAN+rVV10's, and it agrees on the order of 36 of 36 pairs of bands 20 to 200 cm⁻¹ apart.", "positions_Å": "Al85 -2.13 7.33 15.88; Al86 0.21 2.89 15.90; Al87 0.59 8.76 15.90; Al90 -4.87 5.83 15.93; N92 -0.68 4.57 15.81; N94 2.06 6.03 15.83; O97 -1.82 7.04 17.57; O99 0.34 2.31 17.53; H100 0.90 2.79 18.14; O101 0.74 8.21 17.55; H102 1.45 8.61 18.07; O107 -4.70 5.24 17.54; H108 -4.16 5.65 18.22; H110 -0.77 4.84 16.80; H112 1.85 6.30 16.80; Mo133 -0.65 6.73 18.97; O134 0.48 5.55 18.48; O135 -1.67 5.90 20.03; Cl137 0.16 8.29 20.45"}, "difference_spectrum": {"about": "r²SCAN+rVV10's harmonic spectrum of the moving groups alone, after the step less before, for a field along the normal, with Gaussian lines 20 cm⁻¹ wide at half height. These are its largest peaks above 1070 cm⁻¹ that come from the bands given, each as the km/mol of one line of the same height. A band that only shifts makes a loss beside a gain, though one of the two can be too low or too weak to be listed. Gases aren't included. Nor are any groups that were held, whose intensities can change by as much or more, as an adsorbate screens or turns them.", "peaks": [{"per_cm": 3829, "mostly": "O–H stretch of OH on Al"}, {"per_cm": 3779, "mostly": "O–H stretch of weakly hydrogen-bonded OH on Al"}, {"per_cm": 3752, "mostly": "O–H stretch of weakly hydrogen-bonded OH on Al"}, {"per_cm": 3695, "mostly": "O–H stretch of weakly hydrogen-bonded OH on Al and Mo"}, {"per_cm": 3384, "mostly": "N–H stretch of weakly hydrogen-bonded NH on three Al"}, {"per_cm": 3348, "mostly": "N–H stretch of weakly hydrogen-bonded NH on three Al"}, {"per_cm": 3331, "mostly": "N–H stretch of weakly hydrogen-bonded NH on three Al"}], "held_groups": "By PBEsol's forces in fields of ±0.1 V/Å, and with each bond as a local mode, the held bonds' stretches' summed normal intensity goes from 82 to 68 km/mol for 4 N–H and from 21 to 17 km/mol for 2 O–H."}, "run_times": ["r²SCAN+rVV10 relaxation in VASP, after a rough warm-up in PBEsol, 2 runs (132 to 135 atoms): 331 to 1,804 s each on 32 vCPUs (AMD EPYC).", "r²SCAN+rVV10 force constants and dipole derivatives by finite differences in VASP, after a rough warm-up in PBEsol, 8 runs (132 to 135 atoms): 880 to 10,885 s each on 32 vCPUs (AMD EPYC).", "r²SCAN+rVV10 forces in two fields along the normal in VASP, after a rough warm-up in PBEsol, 2 runs (132 to 135 atoms): 539 to 810 s each on 32 vCPUs (AMD EPYC).", "rev-vdW-DF2 relaxation in VASP, after a rough warm-up in PBEsol, 2 runs (132 to 135 atoms): 872 to 1,203 s each on 16 vCPUs (AMD EPYC).", "rev-vdW-DF2 force constants and dipole derivatives by finite differences in VASP, after a rough warm-up in PBEsol, 8 runs (132 to 135 atoms): 767 to 5,436 s each on 16 vCPUs (AMD EPYC, Intel Xeon).", "rev-vdW-DF2 forces in two fields along the normal in VASP, after a rough warm-up in PBEsol, 2 runs (132 to 135 atoms): 417 to 478 s each on 16 vCPUs (AMD EPYC).", "PBEsol relaxation in VASP, after a rough warm-up in PBEsol, 2 runs (132 to 135 atoms): 342 to 732 s each on 16 vCPUs (AMD EPYC).", "PBEsol force constants and dipole derivatives by finite differences in VASP, after a rough warm-up in PBEsol, 8 runs (132 to 135 atoms): 375 to 3,270 s each on 16 vCPUs (AMD EPYC, Intel Xeon).", "PBEsol Born charges by perturbation theory in VASP, after a rough warm-up in PBEsol, 2 runs (132 to 135 atoms): 2,191 to 2,449 s each on 16 vCPUs (AMD EPYC).", "PBEsol forces in two fields along the normal in VASP, after a rough warm-up in PBEsol, 2 runs (132 to 135 atoms): 362 to 525 s each on 16 vCPUs (AMD EPYC)."]}